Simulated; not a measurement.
{"formula": "Hf7N8", "space_group": "P-1", "property": "band gap", "method": {"name": "HSE06, without phonons or spin–orbit coupling", "program": "dft", "known_error": "In our tests HSE06 closed several narrow gaps, of up to 0.3 eV, and an optical one of 0.75 eV. A zero can also be false where the real crystal has a lower symmetry."}, "notes": ["The calculation keeps the crystal's symmetry, so it could miss a gap that needs orbitals or charges to order, or atoms to pair."], "values": {"band_gap_eV": 0.0}, "structure": {"cell": {"a": 5.501, "b": 5.519, "c": 6.38, "alpha": 89.97, "beta": 73.09, "gamma": 80.29}, "sites": [["Hf", "1a", 0, 0, 0], ["Hf", "2i", 0.0048, 0.5014, 0.7421], ["Hf", "2i", 0.4788, 0.7506, 0.1339], ["Hf", "2i", 0.4935, 0.7644, 0.6232], ["N", "2i", 0.2494, 0.6231, 0.9349], ["N", "2i", 0.2583, 0.609, 0.4369], ["N", "2i", 0.2595, 0.1349, 0.6953], ["N", "2i", 0.2622, 0.1306, 0.1738]], "relaxed_in": "r²SCAN", "starting_structure": "a calculated one from the Open Quantum Materials Database"}, "ground_state": {"method": "r²SCAN", "program": "dft", "energy_above_hull_meV_per_atom": 0, "band_gap_eV": 0.0, "band_gap_with_spin_orbit_eV": 0.0, "magnetic_order": "none"}, "run_times": {"this_property": ["HSE06 single point with band energies (15 atoms, 100 k-points, bands at 9 k-points): 8.3 min on 16 vCPUs (AMD EPYC)."]}}